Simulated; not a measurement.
{"formula": "GaTaO4", "space_group": "P2/c", "property": "point defect", "of": {"defect": "F on O's site", "site": ["O", "4g", 0.229, 0.1139, 0.9206]}, "method": {"name": "HSE06 supercell at one k-point, with the atoms relaxed from where r²SCAN left them after a search in PBEsol, and corrected for its size, with r²SCAN's changes of energy in a larger supercell of 192 atoms", "program": "VASP 6.6.1, with our DFT code for the band gap and the permittivities, and pydefect 0.10.1 for the correction", "known_error": "Twenty donors' levels were 0.13 eV from measured ones on average, but the eight deeper than 0.1 eV were 0.3 off and the worst 1.2; those tests had no larger supercell and no relaxation in the hybrid."}, "notes": ["Only the nearest neighbours are listed, so longer bonds may be left out. An element's sites are numbered in the order in which the structure lists them.", "In such a compound of Ta, HSE06's gap may be too wide as well as too narrow, and the levels' depths err with it.", "The remaining notes are on the crystal's structure and ground state.", "In a wide-gap oxide of Ti, V, Nb, Ta, Mo or W, the gap in r²SCAN is typically 0 to 15% below the measured edge of absorption, by our tests."], "caution": "Some of these results are doubtful; see the notes after them.", "structure": {"cell": {"a": 4.595, "b": 5.574, "c": 4.966, "beta": 90.53}, "sites": [["Ga", "2e", 0, 0.1617, 0.25], ["Ta", "2f", 0.5, 0.6797, 0.25], ["O", "4g", 0.229, 0.1139, 0.9206], ["O", "4g", 0.2718, 0.386, 0.4194]], "relaxed_in": "r²SCAN", "starting_structure": "a calculated one from the Materials Cloud three-dimensional crystals database, as copied in the data set Massive Atomic Diversity"}, "values": {"host_band_gap_eV": 5.18, "stable_charges": null, "transition_levels": [{"charges": "+1/-1", "above_valence_band_eV": null, "below_conduction_band_eV": null}]}, "ground_state": {"method": "r²SCAN", "program": "our DFT code", "energy_above_hull_meV_per_atom": 0, "magnetic_order": "none"}, "notes_on_the_results": {"notes": ["Charges from +1 to −1 were calculated, in a supercell of 96 atoms whose images lie 10.7 Å apart. There, at one mean-value k-point, away from Γ, VASP relaxed 24 defect structures with PBEsol, and then, with r²SCAN, the best at each charge that the defect held. A relaxation stops, often at its first step in the second functional, once it is predicted to gain under 4 meV more in the first or 8 meV in the second, and that gain is counted. One that runs out of steps may have up to 50 meV left. The size correction (after Kumagai and Oba) uses a static permittivity of 19 to 26 by axis. Each of two sites of O had its own search through the charges. The numbers here are for the site O1, on which the defect costs least in r²SCAN, to within 0.05 eV, at a charge of 0.", "VASP then relaxed the perfect cell and four of the defect's structures in HSE06, on the same lattice. The perfect cell's atoms moved by up to 0.01 Å, which gained 0.06 eV, and the defect's structures were given the same moves beforehand. The valence-band top is the perfect cell's highest level, moved by r²SCAN's step from its k-point to the true top. The gap of 5.18 eV is HSE06's by our DFT code on r²SCAN's structure, plus the 0.04 eV by which relaxing widened it at the cell's k-point. These values leave out spin–orbit coupling, which hardly changes the ground state's gap.", "With r²SCAN, VASP also relaxed the states that are stable or nearly so in a larger supercell, of 192 atoms whose images lie 13.5 Å apart, and corrected them likewise. That changed their energies by 0.00 eV at +1, +0.02 eV at 0 and +0.08 eV at −1. HSE06 wasn't run in that cell, and its energies at those charges are given the same changes.", "As the Fermi level rises through the gap, the defect's charge seems to go from +1 to −1. (+1/−1) isn't settled: at a charge of 0, the study in r²SCAN, with self-interaction taken out, traps its electron, and the hybrid binds it less than that study does, and by under 0.6 eV if at all, starting from a structure from that study. Whatever that state's energy, the charges +1 and −1 cross 4.62 eV above the valence-band top and 0.56 eV below the conduction-band bottom, so the donor level is at least that deep. The charge of −1 may not be stable at all, since the state at a charge of 0 may lie lower.", "Counting from the valence-band top, the study from r²SCAN's energies, in HSE06's gap of 5.14 eV on r²SCAN's structure, has (+1/0) at 4.32 eV; (0/−1) unsettled at 4.95 eV. That study's energy at a charge of 0 isn't plain r²SCAN's, whose self-interaction tends to spread a carrier. The trapped electron's energy is taken from its orbital, as calculated in the same structure without that carrier.", "At a charge of +1, it has 1 Ta at 2.06 Å and 2 Ga at 2.11 to 2.23 Å, where O had 1 Ta at 1.90 Å and 2 Ga at 1.97 to 2.05 Å. At a charge of −1, it has 2 Ga at 2.07 to 2.17 Å and 1 Ta at 2.18 Å, where O had 1 Ta at 1.90 Å and 2 Ga at 1.97 to 2.05 Å.", "The defect's own relaxation in HSE06 gained 0.01 eV at +1 and 0.02 eV at −1. With self-interaction taken out, the study in r²SCAN traps an electron 0.82 eV from the conduction-band bottom, at a charge of 0. Methods can differ by half an eV or more on such a carrier, even on one structure.", "The levels on the other site are only for information, and are from r²SCAN's energies in the first supercell, counted from HSE06's valence-band top. On O2 it costs as much in mid-gap, and has (+1/0) at 4.45 eV; (0/−1) unsettled at 5.07 eV.", "These further numbers aren't settled. A state at a charge of 0 isn't counted, since a carrier is bound less than in r²SCAN with its self-interaction taken out. If it is counted, then by HSE06's own states, at +1, 0 and −1, the metastable (+1/0) lies 0.52 eV below the conduction-band bottom."]}, "run_times": {"this_property": ["Our DFT code, r²SCAN single point (12 atoms, 72 k-points): 7 s on 4 vCPUs (Intel Xeon 6975P-C).", "Our DFT code, HSE06 single point with band energies (12 atoms, 48 k-points, bands at 11 k-points): 92 s on 16 vCPUs (AMD EPYC).", "Our DFT code, r²SCAN single point with band energies (12 atoms, 160 k-points, bands at 4 k-points): 10 s on 4 vCPUs (AMD EPYC).", "Our DFT code, r²SCAN DFPT Γ-point phonons, permittivity and Born charges with their ground state (12 atoms, 72 k-points, further k-points of its own for the field's response): 22 s on 16 vCPUs (AMD EPYC).", "pydefect, finite-size charge corrections, 37 runs: 2 to 4 s each on 4 vCPUs, summing to 94 s.", "Its runs, timed or not, include those on the perfect crystal, and the semilocal search for the defect's structures."]}}